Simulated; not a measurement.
{"formula": "LaVO4", "space_group": "P2_1/c", "property": "the gap and the moments in HISS, a hybrid with two range separations", "method": {"name": "a middle-range hybrid, starting from the crystal as relaxed in r²SCAN", "program": "dft", "run_in": "HISS", "in_general": "HISS has exact exchange only at middle range (Lucero et al., 2012). Spin–orbit coupling and zero-point motion are left out. Allowing for those, in our tests it usually beat HSE06 in main-group semiconductors above 1.5 eV (tetrahedral ones mostly within 0.3), copper and silver halides, and wide-gap ionic crystals, though there it stays too narrow. Narrower gaps were too wide, and transition-metal oxides' by up to 3 eV. The DFT code gives the levels and the moments, and our own scripts find the band edges among them.", "caveats": ["The authors of HISS fitted its three parameters partly to the band gaps of a small set of solids, and this crystal may have been among them."]}, "notes": ["The DFT code calculated the crystal as relaxed in r²SCAN, with no atom moved, in HISS, which has exact exchange only at middle range, on PBE: at most 36%, where two electrons are 0.8 Å apart, and none where they meet or are far apart."], "structure": {"cell": {"a": 6.724, "b": 7.29, "c": 8.4, "beta": 125.73}, "sites": [["La", "4e", 0.1756, 0.1564, 0.2781], ["V", "4e", 0.3138, 0.6649, 0.1988], ["O", "4e", 0.1116, 0.6562, 0.6141], ["O", "4e", 0.1814, 0.0016, 0.7541], ["O", "4e", 0.3424, 0.6054, 0.0181], ["O", "4e", 0.391, 0.2202, 0.1183]], "relaxed_in": "r²SCAN", "starting_structure": "a measured one from the Crystallography Open Database"}, "values": {"band_gap_by_HISS_in_eV": 5.87, "excess_of_the_least_direct_gap_over_the_band_gap_by_HISS_in_eV": 0.11}, "notes_on_the_results": {"notes": ["Band gap (HISS): 5.87 eV, indirect, from the zone-boundary point k = (0.5, 0, 0) to a point near k = (0.5, 0.38, 0). The least direct gap is 5.98 eV, at a point near k = (0.33, 0.11, 0.2). r²SCAN's own gap is 3.94 eV, and its least direct gap is 4.03 eV. Here k is in the reciprocal axes of the conventional cell."]}, "run_times": {"this_calculation": ["HISS single point with band energies (24 atoms, 20 k-points, bands at 8 k-points): 3.3 min on 16 vCPUs (AMD EPYC)."]}}